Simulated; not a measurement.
{"film": "amorphous In–Ga oxide (In:Ga = 1:2)", "defect": "an added water molecule", "series": "Water molecules in amorphous In–Ga oxide (In:Ga = 1:2), from site to site", "method": "Plane-wave PAW DFT in our DFT code, at the one k-point (¼, ¼, ¼) and at the film's own fixed lattice. r²SCAN found the structures, with the middle of a smooth cutoff at 330 eV in the searches and then at 540 eV. HSE06, DD-PBE0 and HISS are single points at those structures, at 510 eV. DD-PBE0 has 1/ε∞ = 0.284 of exact exchange, by the film's calculated ε∞, and HISS is a double range-separated hybrid. An even number of electrons was relaxed without spin, and then tested for a lower magnetic state in r²SCAN, but not in the hybrids. \"HSE06, relaxed\" is no single point, but has each structure converged again in HSE06. At each charge DFT relaxed starting structures about the site. Where a first round of those gave a form of the wanted sort, with an even number of electrons, a learned potential proposed more. The lowest form of that sort was taken, which needn't be the lowest in the cell. Where hops were searched, it then settled, step by step, into any lower minimum that it reaches with its charge kept, either over less than 0.2 eV or, if that minimum is no hop away, by a way no higher than its lowest hop. The film wasn't annealed about it. Only the neutral molecule was searched, whole or split into two hydroxyls. For those, each H in turn was also tried on every O within 6 Å of the chosen one, so they needn't be neighbours. The first starts lay within about 3.5 Å of the chosen O, and were followed wherever they relaxed to. No dispersion correction was added, which would lower a molecule's energy in the film. Its turning and rattling are treated as harmonic vibrations, which is crude in a wide void. A formation energy counts from the free molecule at rest. The edges are from a 2×2×2 mesh through Γ. Electrons that spread over more than a quarter of the atoms are the band's, and give no value. Atoms' charges and spins, lengths and harmonic wavenumbers are r²SCAN's, the last with all but the defect's own atoms held. A free energy adds the ideal gases, those atoms' modes and an O₂'s spin states, less the chosen O's three modes for each O of the film that those atoms include or replace, and no other change in the film's vibrations or edges. To see whether the glass itself had relaxed, each of r²SCAN's forms was undone and relaxed, which can miss a gain. A form one hop away wasn't, and may include one. It's the end of a hop that was recorded, and others may end lower. In, Ga and Zn count as bonded to O, F or N within 2.65, 2.35 and 2.5 Å, and to Cl within 0.35 more. Two anions are bonded within 2.1 Å, or 2.3 with Cl. A metal's count of O leaves out an added O₂. Its bond to O is broken or made if it passes that length by 0.15 Å on both sides. Coordinates are in Å from the middle of the defect's anions, or from the O that has most of a lone hole, as are a form's distances to the chosen site and to other forms. The film's change leaves out any atom that is added or taken out, with its bonds.", "film's_making": "The film is modelled by 8 cubic, periodic and stoichiometric cells of 180 atoms, with no surface and no hydrogen of their own. A learned potential cooled each from a melt, at 10 K/ps from 1,900 to 700 K, at no pressure. r²SCAN relaxed the cells to zero pressure, though a cube keeps a shear stress of about 1 GPa, and aged them: it put a vacancy (neutral, and +2) or a proton at each O, or a hydride beside each metal atom, relaxed, undid that and relaxed again, and kept any form that was over 0.04 eV lower with no O–O or metal–metal bond. A wider search can still find lower ones. A sputtered or ALD film isn't made so, and its structure may differ.", "known_errors": "At 30 sites of ten such defects in three compositions, r²SCAN's search was repeated with up to twice the starts and other random shakes. Of their 55 forms, 51 kept their energy within 0.05 eV. The other four differed by 0.3 to 0.5 eV (20 to 35% of r²SCAN's mean gap), two each way, so a search can miss a lower form. In cells four times as large, relaxed again in r²SCAN at the lower cutoff and with no new search, 55 formation energies moved by 0.13 eV, and 39 levels by 0.12 (root mean squares; both about 9% of that gap). Those of charged added O, of two holes and of two trapped electrons moved by up to 0.5. At the same structures, 16 r²SCAN levels differed in VASP by 0.04 eV, and 47 formation energies by 0.08 (root mean squares; 3 and 6% of that gap).", "lab_check": "No energy or level of this defect in an amorphous film was compared with a measurement, so those and their trends with composition are unchecked. In crystals, the enthalpies of making Zn(OH)₂, GaOOH and In(OH)₃ from their metals' oxides and water vapour were compared with measured ones, at 298 K and with r²SCAN's harmonic modes. HSE06's were 20% off (0.14 eV for each H₂O; a root mean square), within our bar of 0.2 eV, DD-PBE0's 19%, HISS's 18% and r²SCAN's 6%. HSE06's changes between metals were off by 97% of the measured changes (0.2 eV), which misses our bar of 50%, mostly as it binds GaOOH's water too weakly. The other hybrids' were about as far off, and r²SCAN's by 25%.", "cell": {"atoms": "In24 Ga48 O108", "side_Å": 13.1, "film's_density_g/cm³": 5.82}, "site": "cell 2, site 134, an O that was chosen beside its cell's widest void", "cell's_gap_eV": {"r²SCAN": 1.99, "HSE06": 3.05, "DD-PBE0": 4.08, "HISS": 4.0, "HSE06, relaxed": 3.09}, "charges": [{"charge": "0", "starting_structures": "181", "it_is": "two hydroxyls", "its_anions": [{"atom": "O", "its_metals_(and_how_many_O_each_has)": "In at 2.12 Å (5 O), In at 2.17 Å (6 O)", "Bader_charge_e": -1.27}, {"atom": "O", "its_metals_(and_how_many_O_each_has)": "Ga at 1.93 Å (5 O), In at 2.19 Å (6 O)", "Bader_charge_e": -1.27}], "hydrogen": [{"nearest_O_Å": 0.972, "next_O_Å": 2.04, "between_those_O_Å": 2.99, "nearest_O's_metals": "Ga at 1.93 Å (5 O), In at 2.19 Å (6 O)", "other_H_Å": 7.625, "Bader_charge_e": 0.6}, {"nearest_O_Å": 0.979, "next_O_Å": 1.91, "between_those_O_Å": 2.74, "nearest_O's_metals": "In at 2.12 Å (5 O), In at 2.17 Å (6 O)", "other_H_Å": 7.625, "Bader_charge_e": 0.61}], "from_the_chosen_site_Å": 2.22, "film's_change": {"furthest_move": "O by 1.20 Å", "move_over_0.5_Å": "4 O and 2 Ga", "bonds_broken": "2 In–O and 3 Ga–O", "bonds_made": "1 Ga–O"}, "atoms_within_3.5_Å_xyz": "In 0.30 -0.03 -0.22; O -0.08 0.57 1.84; O 0.26 -1.97 0.59; O -0.54 1.92 -0.62; O -1.13 -0.42 -1.72; O 2.05 1.02 -0.75; O -2.43 -0.88 0.69; In -0.96 -1.37 2.20; Ga -1.72 2.42 0.69; H -0.82 -2.78 -0.94; Ga -1.30 1.26 -2.62; Ga -3.23 -0.37 -0.85; In 1.34 3.09 -0.66", "its_own_atoms'_wavenumbers_cm⁻¹": [3609, 3496, 1120, 1017, 740, 541, 506, 475, 361, 340, 197, 189], "formation_energy_eV": {"r²SCAN": -0.91, "HSE06": -0.68, "DD-PBE0": -0.74, "HISS": -0.97, "HSE06, relaxed": -0.69}, "to_add_for_a_free_energy_eV": {"against": "0.01 bar of H₂O"}, "lowest_form_of_the_other_sort": {"it_is": "a whole molecule", "its_anions": [{"atom": "O", "its_metals_(and_how_many_O_each_has)": "Ga at 2.03 Å (5 O)", "Bader_charge_e": -1.26}], "hydrogen": [{"nearest_O_Å": 0.986, "next_O_Å": 1.74, "between_those_O_Å": 2.61, "nearest_O's_metals": "Ga at 2.03 Å (5 O)", "other_H_Å": 1.525, "Bader_charge_e": 0.64}, {"nearest_O_Å": 0.987, "next_O_Å": 1.78, "between_those_O_Å": 2.72, "nearest_O's_metals": "Ga at 2.03 Å (5 O)", "other_H_Å": 1.525, "Bader_charge_e": 0.63}], "from_the_chosen_site_Å": 2.92, "film's_change": {"furthest_move": "O by 0.27 Å"}, "atoms_within_3.5_Å_xyz": "O 0.00 0.00 0.00; H 0.92 0.18 0.30; H -0.50 0.70 0.48; Ga -0.65 -1.92 0.15; O 1.13 -2.27 -0.32; O 1.95 1.20 1.26; O -0.79 2.27 1.27; O -1.86 -1.61 -1.27; O -2.05 1.36 -1.32; O -1.69 -1.61 1.65; O 0.59 2.61 -1.23; In -0.44 1.60 -2.73; Ga -1.73 2.81 -0.21; Ga -2.98 -0.18 -1.55; O 0.04 -0.24 3.43; In 0.73 1.88 2.85", "its_own_atoms'_wavenumbers_cm⁻¹": [3362, 3304, 1654, 907, 814, 555, 428, 295, 174], "formation_energy_eV": {"r²SCAN": -0.82, "HSE06": -0.49, "DD-PBE0": -0.52, "HISS": -0.59, "HSE06, relaxed": -0.49}, "to_add_for_a_free_energy_eV": {"against": "0.01 bar of H₂O", "100 °C": 0.86}}}], "two_hydroxyls_over_the_whole_molecule_eV": {"r²SCAN": -0.09, "HSE06": -0.19, "DD-PBE0": -0.22, "HISS": -0.38, "HSE06, relaxed": -0.2}, "note_on_the_runs": "A run of rough relaxations has up to four, with the time of all and the steps of the longest.", "run_times": ["rough r²SCAN relaxations of a search, in our DFT code, 49 runs (180 to 183 atoms): 164 to 3,266 s each on 4 vCPUs (AMD EPYC, Intel Xeon).", "relaxations with a learned potential, and not DFT (183 atoms): 7 s on one shared H100.", "r²SCAN relaxation and single point, in our DFT code, 3 runs (180 to 183 atoms): 210 to 533 s each on 8 vCPUs (AMD EPYC, Intel Xeon).", "single points in HSE06, DD-PBE0, HISS, with the search for lower states, in our DFT code, 3 runs (180 to 183 atoms): 40 to 42 s each on one H100.", "HSE06 relaxation and single point, in our DFT code, 3 runs (180 to 183 atoms): 23 to 25 s each on one H100.", "r²SCAN force constants by finite differences, in our DFT code, 3 runs (180 to 183 atoms): 276 to 1,613 s each on 8 vCPUs (AMD EPYC, Intel Xeon).", "the molecule H₂O in each method, with its modes, in our DFT code (3 atoms): 233 s on 8 vCPUs (AMD EPYC).", "rough r²SCAN relaxations of a search, in our DFT code (180 atoms): 43 s on 8 vCPUs (AMD EPYC).", "single points in r²SCAN, HSE06, DD-PBE0, HISS, with the search for lower states, in our DFT code (180 atoms): 136 s on one H100.", "single points in HSE06, with the search for lower states, in our DFT code (180 atoms): 40 s on one H100."]}